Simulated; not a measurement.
{"formula": "Cu6SnWSe8", "space_group": "F-43m", "property": "point defect", "of": {"defect": "Gd on Cu's site"}, "method": {"name": "HSE06 supercell at one k-point, with the atoms held where r²SCAN left them after a search in PBEsol, and corrected for its size, with the 4f electrons of Gd held in the core, as many as Gd³⁺ has", "program": "VASP 6.6.1, with our DFT code for the band gap and the permittivities, and pydefect 0.10.1 for the correction", "known_error": "This sort of defect wasn't checked systematically, but donors' levels deeper than 0.1 eV were 0.3 eV from measured ones on average, and anion vacancies' 0.5 eV; any level at which the 4f shell of Gd gains or loses an electron is missing, and so is any charge that needs one."}, "notes": ["Charges from +2 to 0 were calculated, in a supercell of 64 atoms whose images lie 11.3 Å apart. There, at one mean-value k-point, away from Γ, VASP relaxed twelve defect structures with PBEsol, and then, with r²SCAN, the best at each charge that the defect held. A relaxation stops, often at its first step in the second functional, once it is predicted to gain under 4 meV more in the first or 8 meV in the second, and that gain is counted. One that runs out of steps may have up to 50 meV left. The size correction (after Kumagai and Oba) uses a static permittivity of 9.5, from our DFT code's perturbation theory with r²SCAN. That functional gives this crystal a direct gap of only 0.38 eV, so the permittivity is a rough one, from a coarse k-mesh that avoids the points of high symmetry.", "Only the nearest neighbours are listed, so longer bonds may be left out.", "The remaining notes are on the crystal's structure and ground state.", "r²SCAN puts Cu's and Ag's filled d levels too high, so such a compound's gap is typically 0.6 to 1.1 eV too narrow, and can close."], "caution": "Some of these results are doubtful; see the notes after them.", "structure": {"cell": {"a": 11.293}, "sites": [["Cu", "24f", 0.2468, 0, 0], ["Sn", "4c", 0.25, 0.25, 0.25], ["W", "4a", 0, 0, 0], ["Se", "16e", 0.3816, 0.3816, 0.3816], ["Se", "16e", 0.8775, 0.8775, 0.8775]], "relaxed_in": "r²SCAN", "starting_structure": "a calculated one from the Open Quantum Materials Database"}, "values": {"host_band_gap_eV": 1.05, "stable_charges": [2, 1, 0], "further_charges_may_be_stable": true, "transition_levels": [{"charges": "+2/+1", "above_valence_band_eV": 0.4, "below_conduction_band_eV": 0.65}, {"charges": "+1/0", "above_valence_band_eV": null, "below_conduction_band_eV": null}]}, "ground_state": {"method": "r²SCAN", "program": "our DFT code", "energy_above_hull_meV_per_atom": 0, "magnetic_order": "none"}, "notes_on_the_results": {"notes": ["VASP then ran HSE06 on four of the defect's structures and on the perfect cell, with the atoms held. Those are the states that were stable in r²SCAN or might become so, and the hybrid hasn't tested any other charge. The valence-band top is the perfect cell's highest level, moved by r²SCAN's step from its k-point to the true top, and the gap of 1.1 eV is HSE06's by our DFT code. These values leave out spin–orbit coupling, which narrows the ground state's gap by 0.03 eV.", "A carrier that is widely spread in r²SCAN isn't shown to be localised in the hybrid. In so small a cell its exchange with itself and the size correction then make its level too deep, so that isn't settled.", "As the Fermi level rises through the gap, the defect's charge goes from +2 to +1, then 0. (+2/+1) lies 0.40 eV above the valence-band top and 0.65 eV below the conduction-band bottom. (+1/0) isn't settled, and came out 0.93 eV above the valence-band top and 0.13 eV below the conduction-band bottom. No negative state was found to be stable in the gap.", "Counting from the valence-band top, the study from r²SCAN's energies, in the same gap, has (+2/+1) at 0.53 eV; (+1/0) not settled. That study's energy at a charge of +1 isn't plain r²SCAN's, whose self-interaction tends to spread a carrier. The trapped electron's energy is taken from its orbital, as calculated in the same structure without that carrier. Not all of that study's levels are settled.", "At a charge of +2, it has 3 Se at 2.72 to 2.80 Å and 2 Cu at 3.04 Å, where Cu had 4 Se at 2.42 Å and 1 W at 2.79 Å (of which 1 W is now 3.86 Å away and 1 Se is now 3.50 Å away), and lies 1.6 Å off the site. At a charge of +1, with one unpaired electron and 71% of the atoms' spin on one W, it has 4 Se at 2.71 to 2.87 Å, where Cu had 4 Se at 2.42 Å and 1 W at 2.79 Å (of which 1 W is now 3.38 Å away), and lies 0.8 Å off the site. At a charge of 0, it has 4 Se at 2.72 Å and 1 W at 3.04 Å, where Cu had 4 Se at 2.42 Å and 1 W at 2.79 Å.", "With self-interaction taken out, the study in r²SCAN traps an electron 0.52 eV from the conduction-band bottom, at a charge of +1. Methods can differ by half an eV or more on such a carrier, even on one structure.", "The 4f electrons of Gd are held in the core, so any band edge, level or trapping that they would bring is left out. No run was made at a negative charge, since the search stops where PBEsol shows no level of the defect's own for more electrons, so such a state isn't ruled out.", "The remaining notes are on the crystal's structure and ground state.", "The ground state's band edges weren't searched for again with spin–orbit coupling, so its gap with that may be too wide."]}, "run_times": {"this_property": ["Our DFT code, r²SCAN single point (16 atoms, 3×3×3 k-mesh): 7 s on 4 vCPUs (AMD EPYC).", "Our DFT code, HSE06 single point (16 atoms, 4×4×4 k-mesh): 77 s on 16 vCPUs (AMD EPYC).", "Our DFT code, r²SCAN single point with band energies (16 atoms, 4×4×4 k-mesh, bands at 4 k-points): 15 s on 4 vCPUs (AMD EPYC).", "Our DFT code, r²SCAN DFPT permittivity and Born charges with their ground state (16 atoms, 3×3×3 k-mesh): 2.1 min on 16 vCPUs (AMD EPYC).", "Our DFT code, r²SCAN DFPT Γ-point phonons with their ground state (16 atoms, 3×3×3 k-mesh): 19 min on 16 vCPUs (AMD EPYC).", "pydefect, finite-size charge corrections, 15 runs: 2 to 7 s each on 4 vCPUs (AMD EPYC), summing to 51 s.", "Its runs, timed or not, include those on the perfect crystal, and the semilocal search for the defect's structures."]}}